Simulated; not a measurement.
{"formula": "Zr3Te", "space_group": "P4_2/n", "property": "pair of antisites", "of": {"defect": "Te and Zr on each other's sites", "charge": 0}, "method": {"name": "r²SCAN supercell, relaxed in a fixed cell", "program": "dft", "known_error": "It wasn't checked against measurement; in our tests larger cells changed it by up to 0.52 eV, and may change it by more where the two atoms aren't neighbours or leave their sites."}, "notes": ["Two nearby atoms of unlike elements, from among Te and Zr, were exchanged in a supercell of 64 atoms that repeats every 11.5 Å, and all atoms were relaxed in the fixed cell.", "An element's sites are numbered in the order in which the structure lists them.", "The values leave out spin–orbit coupling."], "caution": "The crystal's structure or ground state is in some doubt; see the notes after the results.", "structure": {"origin_choice": 2, "cell": {"a": 11.282, "c": 5.756}, "sites": [["Zr", "8g", 0.0354, 0.5643, 0.238], ["Zr", "8g", 0.1038, 0.2268, 0.0415], ["Zr", "8g", 0.1495, 0.6671, 0.7056], ["Te", "8g", 0.0454, 0.2144, 0.5423]], "relaxed_in": "r²SCAN", "starting_structure": "a calculated one from the Alexandria database"}, "values": {"energy_to_exchange_two_nearby_atoms_eV": 2.64}, "ground_state": {"method": "r²SCAN", "program": "dft", "energy_above_hull_meV_per_atom": 13, "magnetic_order": "none"}, "notes_on_the_results": {"notes": ["The cheapest pair is Te–Zr3 (2.94 Å), whose exchange takes 2.64 eV.", "The mean distance to the atoms that were nearest to each site goes from 2.94 to 3.02 Å with Zr on Te's site (8 Zr and 1 Te, which end at 2.80 to 3.44 Å) and from 2.99 to 3.34 Å with Te on Zr3's site (3 Zr and 1 Te, which end at 2.80 to 4.45 Å). Those atoms are each site's nearest before the swap, and needn't be so afterwards. The distances that shorten by 0.4 Å or more, to under 3.6 Å, are 1 Te–Zr from 3.55 to 2.84 Å, 2 Te–Zr from 3.47 to 2.94 Å and 2 Te–Zr from 3.52 to 3.03 Å. In all, 1 Te and 1 Zr move by 0.6 to 1.2 Å.", "A learned potential (PET-OMat) gave DFT its first guesses, and found no other low minimum by pushing the atoms around this pair, leaving aside any in which it goes back. Also relaxed: Te–Zr2 (2.95 Å), 0.06 eV higher; Te–Zr3 (2.90 Å), 0.12 eV higher; Te–Zr1 (2.86 Å), 0.55 eV higher; Te–Zr1 (2.94 Å), 0.58 eV higher; Te–Zr2 (2.94 Å), 0.76 eV higher; Te–Zr1 (3.04 Å), 0.82 eV higher; Te–Zr2 (2.90 Å), 0.85 eV higher. Part of that comparison is only on the relaxation's coarser k-points.", "The remaining notes are on the crystal's structure and ground state.", "The crystal lies 13 meV per atom above another structure of this formula, one from the Materials Project in space group I-4."]}, "run_times": {"this_property": ["The learned potential PET-OMat, relaxations of a supercell with an antisite pair (64 atoms, 8 defect positions): 44 s on 16 vCPUs (AMD EPYC).", "r²SCAN relaxation in a fixed cell, 11 runs (64 atoms, 3×3×3 k-mesh): from 2.0 min (5 steps) to 10 min (spin-polarised, 6 steps) on 16 vCPUs, summing to 45 min.", "r²SCAN single point, 22 runs: from 11 s (32 atoms, 54 k-points) to 14 min (64 atoms, 3×3×3 k-mesh, spin-polarised) on 16 vCPUs, summing to 2.6 h.", "Together these used 54 vCPU-hours.", "Its runs, timed or not, include those on the perfect crystal."]}}